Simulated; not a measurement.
{"formula": "Ag6ClF5", "space_group": "C2/m", "property": "orbital make-up of the electronic states", "method": {"name": "r²SCAN, with Löwdin's projections of the states", "program": "our DFT code", "known_error": "In our tests on 61 crystals, our DFT code and VASP agreed within 0.05 eV on a centre and 1 point on a share nine times in ten, but another choice of orbitals often changes a share by 10 to 60% of itself, and typically moves a centre by 0.1 eV, or by 0.3 for an early metal's d and 0.7 for a metal's p."}, "notes": ["Our DFT code projects the states on free atoms' orbitals, made orthogonal by Löwdin's method, and our own script averages over energy, so counts and shares are approximate.", "A shell's centre is the mean energy of the middle 80% of its filled states, over all its element's atoms, and its marks are the means around their 10% and 90% points. Its count includes its share of the bonds, so a formally empty shell has one too.", "What a shell has below the lowest energy that is counted, as in the 2s bands of N, O and F, is left out, so its count can be short.", "Energies are from the valence-band top, and states are counted down to −12 eV. A shell may have gaps between its marks, so its centre is a mean and needn't be a level. Weight in a distant band can pull a mark far out, and the centre too.", "The shares of the highest filled and the lowest empty state are means over any states that are degenerate with them. Those within 0.3 eV can differ, since a flatter band nearby can outweigh that state.", "The remaining notes are on the crystal's structure and ground state.", "r²SCAN puts Cu's and Ag's filled d levels too high, so such a compound's gap is typically 1 to 2 eV too narrow, and can close."], "caution": "Some of these results are doubtful; see the notes after them.", "structure": {"cell": {"a": 5.568, "b": 11.22, "c": 6.437, "beta": 113.02}, "sites": [["Ag", "4i", 0.288, 0, 0.7547], ["Ag", "8j", 0.2238, 0.3219, 0.7323], ["Cl", "2a", 0, 0, 0], ["F", "2d", 0, 0.5, 0.5], ["F", "4g", 0, 0.3243, 0], ["F", "4h", 0, 0.1561, 0.5]], "relaxed_in": "r²SCAN", "starting_structure": "a calculated one from the Alexandria database"}, "values": {"filled_shells": {"Ag 4d": {"electrons_per_atom": 9.9, "centre_eV": -1.74, "lower_mark_eV": -3.7, "upper_mark_eV": -0.8}, "Cl 3p": {"electrons_per_atom": 5.5, "centre_eV": -3.85, "lower_mark_eV": -5.2, "upper_mark_eV": -0.6}, "F 2p": {"electrons_per_atom": 5.7, "centre_eV": -4.06, "lower_mark_eV": -5.1, "upper_mark_eV": -1.1}}, "shares_within_0.3_eV_of_the_valence_band_top_percent": {"Ag 4d": 64, "F 2p": 22, "Cl 3p": 12, "the rest": 2}, "shares_within_0.3_eV_of_the_conduction_band_bottom_percent": {"Ag 4d": 8, "F 2p": 3, "Cl 3p": 2, "the rest": 87}, "shares_of_the_highest_filled_state_percent": {"Ag 4d": 63, "F 2p": 22, "Cl 3p": 13, "the rest": 1}, "shares_of_the_lowest_empty_state_percent": {"Ag 4d": 9, "F 2p": 2, "the rest": 90}}, "ground_state": {"method": "r²SCAN", "program": "our DFT code", "energy_above_hull_meV_per_atom": 6, "magnetic_order": "none"}, "notes_on_the_results": {"notes": ["The rest of the states lies in shells that aren't named, such as most elements' outer s, or in no orbital, as between the atoms. At the conduction-band bottom it is so large that the named shells are a poor description. Most metals' empty p shells aren't projected on, so their neighbours' counts and shares take in part of that weight."]}, "run_times": {"this_property": ["Our DFT code, r²SCAN single point with density of states (12 atoms, 245 k-points, 1,440-point k-mesh for the density of states): 38 s on 16 vCPUs (Intel Xeon)."]}}